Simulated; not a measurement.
{"formula": "LaFe3(BO3)4", "space_group": "R32", "property": "dielectric response", "method": {"name": "r²SCAN+U (U = 2.5 eV on Fe) finite displacements for the vibrations and the Born charges, by forces and Berry phases, and HSE06 perturbation theory for the electronic permittivity, at 0 K, in its magnetic order", "program": "dft", "known_error": "In our tests of this method on magnetic insulators in which HSE06 gave a value, most of them with a U, the electronic permittivity was typically 5% from the measured one (12 crystals, whose mean errors reached 10%), and the static one typically 7% (15, many measured at room temperature, whose mean errors reached 21%)."}, "notes": ["Perturbation theory here doesn't take r²SCAN with spin, so the electronic permittivity is HSE06's, on the same structure.", "The indices and the reflectance, at normal incidence, hold well below the gap and above the vibrations, and the polarisability is by Clausius and Mossotti's relation. A single permittivity is a mean over directions, and the single index and the reflectance follow from the mean electronic permittivity. The principal indices are listed lowest first, and the birefringence is their spread.", "Tensors have x along a and y in the plane of a and b, and a Born tensor is that of the atom at its site's listed position, with a row for each direction of the field. An element's sites are numbered in the structure's order.", "The listed frequencies are harmonic, at Γ and transverse, with each degenerate set given once. Stability away from Γ wasn't calculated.", "The remaining notes are on the crystal's structure and ground state.", "In our tests on oxides, the gap in r²SCAN with a U missed measured ones by 0.5 eV on average, and was about as often too wide as too narrow.", "r²SCAN+U can choose the wrong magnetic order, or give one to a crystal that really has none."], "caution": "Some of these results are doubtful; see the notes after them.", "structure": {"cell": {"a": 9.643, "c": 7.686}, "sites": [["La", "3a", 0, 0, 0], ["Fe", "9d", 0.5507, 0, 0], ["B", "3b", 0, 0, 0.5], ["B", "9e", 0.4458, 0, 0.5], ["O", "9e", 0.5891, 0, 0.5], ["O", "9e", 0.8565, 0, 0.5], ["O", "18f", 0.026, 0.2163, 0.1879]], "relaxed_in": "r²SCAN+U (U = 2.5 eV on Fe)", "starting_structure": "a measured one from the Crystallography Open Database"}, "values": {"static_permittivity": null, "electronic_permittivity": 3.9, "ionic_permittivity": null, "refractive_index": 1.97, "principal_refractive_indices": [1.915, 2.002, 2.002], "birefringence": 0.087, "reflectance_below_the_gap": 0.107, "electronic_polarisability_Å3_per_formula_unit": 24.2, "static_permittivity_tensor": null, "electronic_permittivity_tensor": [[4.01, 0, 0], [0, 4.01, 0], [0, 0, 3.67]], "born_charges_e": [{"site": "La", "mean": 4.27, "tensor": [[4.26, 0, 0], [0, 4.26, 0], [0, 0, 4.29]]}, {"site": "Fe", "mean": 3.86, "tensor": [[3.77, 0, 0], [0, 3.75, 0.06], [0, 0.01, 4.06]]}, {"site": "B1", "mean": 2.63, "tensor": [[3.62, 0, 0], [0, 3.62, 0], [0, 0, 0.66]]}, {"site": "B2", "mean": 2.49, "tensor": [[3.23, 0, 0], [0, 3.29, 0.22], [0, 0.38, 0.94]]}, {"site": "O1", "mean": -2.14, "tensor": [[-3.12, 0, 0], [0, -1.68, -0.29], [0, -0.34, -1.62]]}, {"site": "O2", "mean": -2.16, "tensor": [[-3.27, 0, 0], [0, -1.57, -0.55], [0, -0.49, -1.64]]}, {"site": "O3", "mean": -2.17, "tensor": [[-2.97, -0.19, -0.44], [-0.12, -1.86, -0.65], [-0.41, -0.58, -1.69]]}], "infrared_active_frequencies_cm-1": [23, 83, 153, 160, 184, 185, 201, 229, 251, 253, 267, 291, 306, 345, 351, 370, 374, 379, 427, 572, 615, 621, 657, 683, 731, 742, 968, 1184, 1216, 1287, 1307], "permittivity_that_each_adds": null, "other_optical_frequencies_cm-1": [172, 285, 464, 628, 936, 989, 1224], "highest_polar_longitudinal_frequency_cm-1": 1425}, "ground_state": {"method": "r²SCAN+U", "program": "dft", "energy_above_hull_meV_per_atom": 15, "magnetic_order": "antiferromagnetic"}, "notes_on_the_results": {"notes": ["The static permittivity is too unsure to count as a result. A polar vibration, at 23 cm⁻¹, is too near zero to tell whether the crystal would distort, since for such a vibration a real frequency under 24 cm⁻¹ can't be told from an imaginary one. As calculated, the static permittivity would be 14.4 in the plane of a and b and 53.3 along c, with a mean of 27.4. The polar vibrations' mean frequency, weighted by what each adds and taken over inverse squares, is only roughly 29 cm⁻¹.", "The lowest optical vibration's kinetic energy is 45% La, 39% O and 13% Fe, and the highest one's 73% B and 26% O.", "For comparison, the crystal was relaxed again and calculated wholly in PBEsol, with a U of 3.5 eV on Fe. Its volume there is 0.5% smaller. That gives a mean electronic permittivity of 4.85 and no firm static one, with the lowest vibration at 15 cm⁻¹. That relaxation, and any run in PBEsol with phonons or Berry phases, count in this record's times, but not in its values."]}, "run_times": {"this_property": ["r²SCAN+U finite-difference Γ-point phonons with their ground state (40 atoms, 50 k-points, spin-polarised): 45 min on 16 vCPUs (AMD EPYC).", "r²SCAN+U single point with Berry-phase polarisation, 25 runs (40 atoms, 4×4×4 k-mesh, spin-polarised): 1.7 to 4.6 min each on 16 vCPUs (AMD EPYC), summing to 95 min.", "HSE06 single point (40 atoms, 3×3×3 k-mesh, spin-polarised): 92 s on 16 vCPUs (AMD EPYC).", "HSE06 DFPT permittivity and Born charges with their ground state (40 atoms, 3×3×3 k-mesh, spin-polarised): 33 min on 32 vCPUs (Intel Xeon).", "PBEsol+U single point (40 atoms, 3×3×3 k-mesh, spin-polarised): 14 s on 4 vCPUs (AMD EPYC).", "PBEsol+U single point (40 atoms, 108 k-points, spin-polarised): 19 s on 16 vCPUs (AMD EPYC).", "PBEsol+U relaxation (40 atoms, 3×3×3 k-mesh, spin-polarised, 6 steps): 24 s on 16 vCPUs (AMD EPYC).", "PBEsol+U single point with band energies, 3 runs (40 atoms, 108 k-points, spin-polarised): from 22 s (bands at 7 k-points) to 47 s (bands at 43 k-points) on 16 vCPUs (AMD EPYC), summing to 1.8 min.", "PBEsol+U DFPT Γ-point phonons, permittivity and Born charges with their ground state (40 atoms, 50 k-points, 72-point k-mesh for the field's response in a reduced basis, spin-polarised): 1.7 h on 16 vCPUs (AMD EPYC).", "Together these used 84 vCPU-hours."]}}